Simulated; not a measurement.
{"formula": "HfFeAl2", "space_group": "Pnma", "property": "magnetic ground state among collinear orders", "method": {"name": "r²SCAN", "program": "dft", "known_error": "On metals of V to Ni other than oxides and halides in our tests, it told rightly whether a magnet has a net moment or is an antiferromagnet in 82 of 96, made strong magnets' net moments 14% too large on average, and gave moments to 13 of 22 that have no magnetic order. Its competing phases and elements may have used any of our builds. Put on one zero, their energies agreed within 0.13 meV per atom in nine of ten, but about one magnetic run in fifty ended in another state."}, "notes": ["The moments are spins alone, and a site's is that within a sphere whose radius is about 0.4 of its atom's shortest bond.", "A label such as Hf1 counts that element's sites, in the structure's order.", "The values with spin–orbit coupling rest on a further run, with no atom moved and the spins started along c. All the others leave it out.", "Moments that are too large can reverse the polarisation's sign, as they do in iron.", "r²SCAN puts the magnetic metals Cr, Fe and Co too low in energy beside many of their compounds, so one that has been made can seem unstable, most of all where that element is among its competing phases.", "In our tests r²SCAN made most magnetic metals' net moments too large, a few by over half. A weak moment can be several times too large, and even a large one may not be real."], "caution": "Some of these results are doubtful; see the notes after them.", "values": {"magnetic_order": "ferrimagnetic", "kind_of_order_is_decided_in_this_method": true, "net_moment_μB_per_formula_unit": 0.19, "magnetisation_T": 0.035, "site_moments_μB": {"Hf1": 0.09, "Hf2": 0.06, "Fe1": 1.92, "Fe2": -1.9}, "spin_polarisation_at_fermi_level_percent": -5, "with_spin_orbit": {"sizes_of_spin_moments_μB": {"Fe": 1.91}, "net_spin_moment_μB_per_formula_unit": 0.18}, "without_it_on_the_same_k_points": {"sizes_of_spin_moments_μB": {"Fe": 1.91}, "net_spin_moment_μB_per_formula_unit": 0.19}, "list_of_orders": [{"order": "the ground state's order (spins opposed in all of the Fe1–Fe2 pairs at 3.78 Å, none of the Fe2–Fe2 pairs at 3.84 Å and all of the Fe1–Fe2 pairs at 5.14 Å)", "energy_meV_per_magnetic_atom": 0}, {"order": "spins opposed in half of the Fe1–Fe2 pairs at 3.78 Å, none of the Fe2–Fe2 pairs at 3.84 Å and none of the Fe1–Fe2 pairs at 5.14 Å", "energy_meV_per_magnetic_atom": 9.4}, {"order": "spins opposed in 3/4 of the Fe1–Fe2 pairs at 3.78 Å, none of the Fe2–Fe2 pairs at 3.84 Å and 3/4 of the Fe1–Fe2 pairs at 5.14 Å", "energy_meV_per_magnetic_atom": 30}]}, "structure": {"cell": {"a": 14.467, "b": 6.688, "c": 5.23}, "sites": [["Hf", "4c", 0.1054, 0.25, 0.2249], ["Hf", "4c", 0.356, 0.25, 0.9486], ["Fe", "4c", 0.1852, 0.25, 0.704], ["Fe", "4c", 0.435, 0.25, 0.4936], ["Al", "8d", 0.0391, 0.054, 0.7294], ["Al", "8d", 0.2117, 0.5529, 0.9412]], "relaxed_in": "r²SCAN", "starting_structure": "a calculated one from the Alexandria database"}, "ground_state": {"method": "r²SCAN", "program": "dft", "energy_above_hull_meV_per_atom": 116}, "notes_on_the_results": {"notes": ["By their coarse meshes of k-points, the list's energies can be several meV off.", "The polarisation is averaged over about 0.1 eV, and is negative since it favours the minority spin.", "Spins are opposed in all of the Fe1–Fe2 pairs at 3.78 Å and in none of the Fe2–Fe2 pairs at 3.84 Å.", "This is the lowest state found from 61 collinear starts. The list's distances and energies, per Fe, are from rougher runs with fewer k-points, on the structure relaxed from parallel spins. Some spins of a parallel start turned over by themselves, so there is no relaxed parallel state to compare with. The list leaves out further states, from +34 up."]}}